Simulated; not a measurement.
{"formula": "PbAl2S4", "space_group": "Cccm", "property": "Seebeck coefficient against doping and temperature", "of": {"carriers": "holes"}, "method": {"name": "Boltzmann equation at a constant relaxation time, on HSE06's bands with spin–orbit coupling, as our own script fitted them to its levels and r²SCAN's", "program": "The DFT code and BoltzTraP2 26.3.1", "known_error": "In our only tests with gaps over 1 eV in r²SCAN, on three oxides and TiCoSb, whose gaps reach 2.2 eV, it fell short of all 14 measured coefficients, typically by a third. Our checks add no k-points between the lines that a note describes, so a value can occasionally be off by several times what they show, above all where many bands cross near an edge, as in a supercell."}, "notes": ["Each mass is that of one parabolic band with as many holes and the same conductivity or Seebeck coefficient.", "The values without an axis are for grains of all orientations side by side.", "While one sign of carrier conducts, the coefficient depends on how the relaxation time changes with energy, and not on its length. The second set of values has scattering in proportion to the density of states, which in doped crystals missed measurements by more, nearly always falling short, and sometimes had the wrong sign.", "The highest power factor is sought among the dopings of 10¹⁷ to 10²¹ per cm³ that give the coefficient the carriers' own sign, and leave the Fermi level within 0.5 eV of the gap.", "Doping only moves the Fermi level in the static crystal's bands, which is crude at 10²¹ per cm³. Phonon drag and polarons are left out, and whether the crystal can be so doped or so heated isn't calculated.", "The remaining notes are on the crystal's structure and ground state.", "A real form can lie above another if it is made at high pressure or temperature. DFT can also misrank two forms, as r²SCAN puts rutile above anatase, and hcp Co above bcc.", "The gap in r²SCAN is typically 20 to 30% too narrow, by our tests.", "With spin–orbit coupling a gap in r²SCAN is usually too narrow, so it needn't be nearer the real one than the gap without."], "values": {"net_doping_per_cm3": [1e+18, 1e+19, 1e+20, 1e+21], "seebeck_coefficient_microvolt_per_K": {"300 K": [620, 423, 230, 72], "600 K": [705, 507, 310, 128], "900 K": [751, 553, 356, 166]}, "seebeck_coefficient_with_scattering_by_density_of_states_microvolt_per_K": {"300 K": [568, 371, 182, 41], "600 K": [653, 454, 259, 80], "900 K": [699, 501, 304, 114]}, "seebeck_coefficient_by_axis_microvolt_per_K": {"a": {"300 K": [642, 444, 248, 82], "600 K": [724, 525, 328, 144], "900 K": [770, 572, 374, 183]}, "b": {"300 K": [602, 404, 213, 82], "600 K": [707, 509, 315, 148], "900 K": [765, 567, 370, 185]}, "c": {"300 K": [624, 426, 233, 67], "600 K": [699, 501, 304, 115], "900 K": [740, 542, 344, 151]}}, "conductivity_over_relaxation_time_1e18_per_ohm_m_s": {"300 K": [0.029, 0.29, 2.8, 25], "600 K": [0.025, 0.25, 2.5, 22], "900 K": [0.021, 0.21, 2.1, 18]}, "conductivity_over_relaxation_time_by_axis_1e18_per_ohm_m_s": {"a": {"300 K": [0.011, 0.12, 1.2, 12], "600 K": [0.012, 0.12, 1.2, 11], "900 K": [0.011, 0.11, 1.1, 10]}, "b": {"300 K": [0.022, 0.22, 2.1, 16], "600 K": [0.018, 0.18, 1.8, 16], "900 K": [0.016, 0.16, 1.5, 14]}, "c": {"300 K": [0.052, 0.52, 5.2, 46], "600 K": [0.045, 0.45, 4.5, 38], "900 K": [0.036, 0.36, 3.6, 30]}}, "fermi_level_below_the_valence_band_top_eV": {"300 K": [-0.12, -0.06, 0.0, 0.12], "600 K": [-0.3, -0.18, -0.06, 0.1], "900 K": [-0.51, -0.33, -0.15, 0.06]}, "conductivity_mass_in_electron_masses": {"300 K": [0.98, 0.98, 0.99, 1.1], "600 K": [1.1, 1.1, 1.1, 1.3], "900 K": [1.4, 1.4, 1.4, 1.5]}, "seebeck_mass_in_electron_masses": {"300 K": [2.7, 2.7, 2.7, 2.5], "600 K": [2.6, 2.6, 2.6, 2.5], "900 K": [2.5, 2.5, 2.4, 2.4]}, "highest_power_factor_over_relaxation_time_1e10_W_per_m_K2_s": {"300 K": 18, "600 K": 38, "900 K": 50}, "doping_at_that_power_factor_per_cm3": {"300 K": 3e+20, "600 K": 6e+20, "900 K": 9e+20}, "seebeck_coefficient_at_that_power_factor_microvolt_per_K": {"300 K": 149, "600 K": 167, "900 K": 178}, "gap_of_these_bands_eV": 2.88}, "structure": {"cell": {"a": 5.94, "b": 10.487, "c": 10.517}, "sites": [["Pb", "4a", 0, 0, 0.25], ["Al", "8l", 0.0011, 0.2611, 0], ["S", "8k", 0.25, 0.25, 0.1626], ["S", "8l", 0.2329, 0.912, 0]], "relaxed_in": "r²SCAN", "starting_structure": "a calculated one from the Materials Project"}, "ground_state": {"method": "r²SCAN", "program": "dft", "energy_above_hull_meV_per_atom": 12, "magnetic_order": "none"}, "notes_on_the_results": {"notes": ["The bands are r²SCAN's, corrected by a fit to HSE06's own levels at 39 k-points. Near the edges the fit misses a point that is left out of it by about 8 meV, on average.", "The bands have a gap of 2.88 eV, against a gap of 2.45 eV in r²SCAN with spin–orbit coupling.", "Within 0.3 eV of their top, the valence bands have maxima at the zone-boundary point k = (0.5, 0.5, 0) (2 valleys), at the zone-boundary point k = (0, 1, 0) (one valley, 0.01 eV lower), at the zone-boundary point k = (0, 1, 0) (one valley, 0.12 eV lower), at a point near k = (0, 0, 0.33) (2 valleys, 0.21 eV lower) and further off at other points. Here k is in the reciprocal axes of the conventional cell. Valleys with a barrier of under 15 meV between them count as one. Where two bands cross, the interpolation can make the crossing look like a valley.", "The sums count the calculated bands' states within 1.2 eV of the band edges, with BoltzTraP2's limit on the Fermi function's argument (fd._FD_XMAX) set to 60. For the second set, our script finds the mean squared velocity at each energy in bins of 0.005 meV, on up to eight randomly shifted k-meshes.", "BoltzTraP2 interpolated the bands from 726 k-points that symmetry leaves distinct, and misses further points near the edges by about 1 meV. The crystal's lattice planes lie up to 10.5 Å apart, so each k-point near a band edge was put on a line of 12 across the zone, at right angles to those planes. As a check, the sums were repeated with lines of half as many, and with a Fourier series that is smoother from one line to the next, each time with other random shifts. That changes the given tables of Seebeck coefficients and conductivities by 1% or less, with a coefficient's size taken as at least 86 μV/K and at most 500.", "The remaining notes are on the crystal's structure and ground state.", "The crystal lies 12 meV per atom above another structure of this formula, one built by analogy with a form of SrAl₂S₄, in space group Fddd."]}, "run_times": {"this_property": ["r²SCAN+SOC single point with band energies, 6 runs (14 atoms, 32 k-points): from 8 s (bands at 4 k-points) to 44 s (bands at 89 k-points) on 16 vCPUs (AMD EPYC), summing to 2.5 min.", "Gaussian-process model of a hybrid's correction to the bands, 3 runs: 1 to 2 s each on 4 vCPUs (AMD EPYC), summing to 5 s.", "HSE06+SOC single point with band energies, 2 runs (14 atoms, 18 k-points, light settings): 74 s (bands at 13 k-points) and 1.9 min (bands at 18 k-points) on 16 vCPUs (AMD EPYC).", "r²SCAN+SOC single point with band energies, 3 runs (14 atoms, 32 k-points): from 46 s to 1.9 min (both of those: bands at 153 k-points) on 16 vCPUs (Intel Xeon), summing to 3.7 min.", "BoltzTraP2, band interpolation and Boltzmann transport, 3 runs (14 atoms, 12 bands): from 13 s to 18 s (both of those: 726 irreducible k-points) on 4 vCPUs (AMD EPYC), summing to 47 s.", "BoltzTraP2, band interpolation and search for valleys (14 atoms, 12 bands, 272 irreducible k-points): 4 s on 4 vCPUs (AMD EPYC).", "Together these used 2.6 vCPU-hours."]}}